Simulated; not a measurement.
{"formula": "SrGeMoO5", "space_group": "C2/c", "property": "band gap and magnetic moments under pressure", "method": {"name": "r²SCAN+U (U = 2.7 eV on Mo), from cells of slightly less and more volume with the shape and atoms relaxed, at 0 K", "program": "dft", "known_error": "In our tests of r²SCAN on nine mostly stiff crystals without moments, the gap's dE/d ln V was on average 1.0 eV from the measured one and its dE/dP 7 meV per GPa, though a soft crystal's error per GPa can be many times that, and those tests say nothing of a magnet's slopes."}, "notes": ["The remaining notes are on the crystal's structure and ground state.", "The gap in r²SCAN+U may be too narrow, but a U on Mo or W can also open a gap in a crystal that is really a metal.", "r²SCAN+U can choose the wrong magnetic order, or give one to a crystal that really has none."], "caution": "Some of these results are doubtful; see the notes after them.", "values": {"gap_slope_with_pressure_meV_per_GPa": -9.7, "gap_slope_with_log_volume_eV": 1.11, "least_direct_gap_slope_with_log_volume_eV": 0.77, "log_moment_slope_with_log_volume": 0.09, "hydrostatic_bulk_modulus_GPa": 114}, "structure": {"cell": {"a": 6.908, "b": 9.26, "c": 7.365, "beta": 114.06}, "sites": [["Sr", "4e", 0, 0.3316, 0.25], ["Ge", "4e", 0, 0.6861, 0.25], ["Mo", "4a", 0, 0, 0], ["O", "4e", 0, 0.0599, 0.25], ["O", "8f", 0.1027, 0.2111, 0.609], ["O", "8f", 0.188, 0.4335, 0.9153]], "relaxed_in": "r²SCAN+U (U = 2.7 eV on Mo)", "starting_structure": "a calculated one from the Alexandria database"}, "ground_state": {"method": "r²SCAN+U", "program": "dft", "energy_above_hull_meV_per_atom": 0, "band_gap_eV": 1.02, "magnetic_order": "antiferromagnetic"}, "notes_on_the_results": {"notes": ["With 2% less and more volume (steps of 0.02 in ln V), and the shape and atoms relaxed, in the same magnetic order, the pressure changes by +2.37 and −2.21 GPa, which is a bulk modulus of 114 GPa. Each 1% of volume changes a by 0.49%, b by 0.23% and c by 0.39%, and the angles too.", "The r²SCAN+U gap changes by −24 meV when squeezed and by +21 meV when stretched, so dE/d ln V is 1.11 eV and dE/dP is −9.7 meV per GPa.", "The least direct gap changes by −15 meV when squeezed and by +16 meV when stretched, so its dE/d ln V is 0.77 eV and its dE/dP is −6.8 meV per GPa.", "The integral of the spin density's size, which is 0.28 μB per atom, changes by −0.19% when squeezed and by +0.17% when stretched, so d ln m/d ln V is 0.09.", "In this method a strain lowers the structure's energy, so it is mechanically unstable, and these results are for it with its symmetry kept.", "A slope of under 1 eV in the volume is within the method's error, so even its sign is unsure."]}, "run_times": {"this_property": ["r²SCAN+U relaxation in a fixed cell, 7 runs (32 atoms, 90 k-points, spin-polarised): from 39 s (3 steps) to 81 s (4 steps) on 16 vCPUs (AMD EPYC), summing to 6.6 min.", "r²SCAN+U single point with band energies, 3 runs (32 atoms, 90 k-points, spin-polarised): from 35 s (bands at 37 k-points) to 42 s (bands at 41 k-points) on 16 vCPUs (AMD EPYC), summing to 1.9 min.", "Together these used 2.3 vCPU-hours."]}}